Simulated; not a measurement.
{"formula": "Si3N4", "space_group": "Fd-3m", "property": "relaxed structure and ground state", "method": {"name": "PBE", "program": "VASP 6.6.1", "in_general": "The crystal is relaxed with density functional theory in VASP, a plane-wave PAW code, using PBE, a GGA functional, with spin. DFT starts from a learned potential's guess (PET-MAD or PET-OMat) where that lies near the starting structure, and from the starting structure too where the guess goes far. A few collinear magnetic orders are tried wherever a moment survives, and the relaxation keeps the starting symmetry unless such an order lowers it. All this is at 0 K, for perfectly ordered crystals, without zero-point energy, spin–orbit coupling, a Hubbard U or long-range dispersion forces. VASP gives the energies, forces and stresses, and our own optimiser moves the atoms and the cell, with the stress corrected for the finite cutoff."}, "structure": {"origin_choice": 2, "cell": {"a": 7.789}, "sites": [["Si", "8a", 0.125, 0.125, 0.125], ["Si", "16d", 0.5, 0.5, 0.5], ["N", "32e", 0.2575, 0.2575, 0.2575]], "relaxed_in": "PBE", "starting_structure": "a calculated one from the Open Quantum Materials Database", "before_relaxation": {"space_group": "Fd-3m", "origin_choice": 2, "cell": {"a": 7.747}, "sites": [["Si", "8a", 0.125, 0.125, 0.125], ["Si", "16d", 0.5, 0.5, 0.5], ["N", "32e", 0.2574, 0.2574, 0.2574]]}}, "values": {"volume_Å3_per_atom": 8.44, "density_g_per_cm3": 3.94, "formation_energy_eV_per_atom": -0.916, "band_gap_eV": 3.33, "least_direct_gap_eV": 3.37, "magnetic_order": "none"}, "notes_on_the_results": {"notes": ["Relaxed Si₃N₄: space group Fd-3m, 14 atoms in the primitive cell, 8.44 Å³ per atom, 3.94 g/cm³", "Neighbours: Si1 has 4 N at 1.79 Å [SiN₄ tetrahedron]. Si2 has 6 N at 1.89 Å [SiN₆ octahedron, angles 86 to 94°]. N has 4 Si (1 at 1.79 and 3 at 1.89 Å). The shortest Si–Si distance is 2.75 Å.", "Formation energy: −0.916 eV per atom, from Si (space group Fd-3m) and N₂ molecules.", "Magnetism: no moments survive from a start with parallel spins.", "Band gap (PBE): 3.33 eV, indirect, from a point near k = (0.33, 0.33, 0) to Γ. The least direct gap is 3.37 eV, at Γ. Here k is in the reciprocal axes of the conventional cell."]}, "run_times": {"this_calculation": ["VASP, PBE single point, 2 runs (14 atoms): 13 s (4×4×4 k-mesh, spin-polarised, light settings) and 18 s (6×6×6 k-mesh) on 16 vCPUs.", "The learned potential PET-OMat, finite-difference Hessian to precondition DFT's relaxation (14 atoms): 11 s on 4 vCPUs (AMD EPYC).", "VASP, PBE relaxation (14 atoms, 4×4×4 k-mesh, 3 steps): 28 s on 16 vCPUs (AMD EPYC).", "VASP, PBE single point with band energies (14 atoms, 4×4×4 k-mesh, bands at 44 k-points): 18 s on 16 vCPUs (AMD EPYC).", "Together these used 21 vCPU-minutes."]}}